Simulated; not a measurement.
{"formula": "FeC6N2H4Br2", "space_group": "Pmc2_1", "property": "electric field gradients and quadrupole couplings", "method": {"name": "r²SCAN+rVV10", "program": "dft", "known_error": "In our tests on 74 crystals, none a known magnet or with a U, 83 quadrupole couplings lay typically 10% from the measured ones, but small ones can be far off, and in four salts with nearly degenerate d orbitals Fe's Mössbauer splittings were mostly 1.6 to 3 times too large."}, "notes": ["The gradients are for atoms at rest. Vzz is the tensor's principal value of largest size. A coupling is the size of eQVzz/h, for the isotope's tabulated quadrupole moment Q (Stone, IAEA, INDC(NDS)-0833, 2021). A site's number counts its element's sites in the structure's order.", "The gradients are those of the magnetic state, whose order, uneven filling of the orbitals or slight distortion can give a site a gradient or an asymmetry that the structure's symmetry forbids. Where it makes a site's atoms differ, the largest is given. An NQR line leaves out the hyperfine field of that order, which would split it.", "Our tests had no ²H, and no ¹⁴N in a molecule. Where water or a CH₃, NH₃ or NH₄ group turns, a measured coupling is an average, and can be far smaller.", "The remaining notes are on the crystal's structure and ground state.", "Without a U, the gap in r²SCAN+rVV10 of a compound with moments on an open d shell can be several times too narrow.", "r²SCAN+rVV10 can choose the wrong magnetic order, or give one to a crystal that really has none."], "caution": "Some of these results are doubtful; see the notes after them.", "values": {"sites": {"Fe": {"Vzz_1e21_V_per_m2": 19.7, "asymmetry": 0.45}, "C1": {"Vzz_1e21_V_per_m2": -3.38, "asymmetry": 0.31}, "C2": {"Vzz_1e21_V_per_m2": 2.93, "asymmetry": 0.75}, "C3": {"Vzz_1e21_V_per_m2": -1.94, "asymmetry": 0.01}, "C4": {"Vzz_1e21_V_per_m2": 3.83, "asymmetry": 0.32}, "C5": {"Vzz_1e21_V_per_m2": 3.48, "asymmetry": 0.88}, "C6": {"Vzz_1e21_V_per_m2": 3.06, "asymmetry": 0.03}, "N1": {"Vzz_1e21_V_per_m2": -5.74, "asymmetry": 0.24, "isotope": "14N", "quadrupole_coupling_size_MHz": 2.84, "highest_NQR_line_MHz": 2.3}, "N2": {"Vzz_1e21_V_per_m2": -6.75, "asymmetry": 0.17, "isotope": "14N", "quadrupole_coupling_size_MHz": 3.34, "highest_NQR_line_MHz": 2.64}, "H1": {"Vzz_1e21_V_per_m2": 2.83, "asymmetry": 0.1, "isotope": "2H", "quadrupole_coupling_size_MHz": 0.196, "highest_NQR_line_MHz": 0.152}, "H2": {"Vzz_1e21_V_per_m2": 2.93, "asymmetry": 0.06, "isotope": "2H", "quadrupole_coupling_size_MHz": 0.202, "highest_NQR_line_MHz": 0.155}, "H3": {"Vzz_1e21_V_per_m2": 2.76, "asymmetry": 0.08, "isotope": "2H", "quadrupole_coupling_size_MHz": 0.191, "highest_NQR_line_MHz": 0.147}, "H4": {"Vzz_1e21_V_per_m2": 2.76, "asymmetry": 0.06, "isotope": "2H", "quadrupole_coupling_size_MHz": 0.191, "highest_NQR_line_MHz": 0.146}, "Br1": {"Vzz_1e21_V_per_m2": -16.0, "asymmetry": 0.11, "Vzz_axis": "at 89° to its shortest bond (to Fe)", "isotope": "79Br", "quadrupole_coupling_size_MHz": 120, "highest_NQR_line_MHz": 60.0}, "Br2": {"Vzz_1e21_V_per_m2": -16.4, "asymmetry": 0.11, "Vzz_axis": "at 89° to its shortest bond (to Fe)", "isotope": "79Br", "quadrupole_coupling_size_MHz": 122, "highest_NQR_line_MHz": 61.3}}}, "structure": {"cell": {"a": 3.69, "b": 7.181, "c": 16.145}, "sites": [["Fe", "2a", 0, 0.1024, 0], ["C", "2a", 0, 0.1438, 0.3351], ["C", "2a", 0, 0.1616, 0.1857], ["C", "2a", 0, 0.2525, 0.2621], ["C", "2a", 0, 0.4476, 0.2646], ["C", "2a", 0, 0.4412, 0.1161], ["C", "2a", 0, 0.4592, 0.6898], ["N", "2a", 0, 0.0512, 0.3936], ["N", "2a", 0, 0.2538, 0.1139], ["H", "2a", 0, 0.0113, 0.1821], ["H", "2a", 0, 0.3088, 0.6872], ["H", "2a", 0, 0.488, 0.5569], ["H", "2a", 0, 0.521, 0.3232], ["Br", "2b", 0.5, 0.1222, 0.5585], ["Br", "2b", 0.5, 0.322, 0.9398]], "relaxed_in": "r²SCAN+rVV10", "starting_structure": "a measured one from the Crystallography Open Database"}, "ground_state": {"method": "r²SCAN+rVV10", "program": "dft", "energy_above_hull_meV_per_atom": 243, "magnetic_order": "antiferromagnetic"}, "notes_on_the_results": {"notes": ["By Löwdin's projections, Br1's p orbital along the axis of Vzz holds 1.95 electrons, and the two across it 1.83 each on average; Br2's p orbital along the axis of Vzz holds 1.95 electrons, and the two across it 1.83 each on average. These counts move charge from anions to cations, so they compare only between sites with like neighbours, and to about 0.03 electron. In our tests an imbalance of under 0.2 electron followed the gradient poorly.", "Where the asymmetry is near 1, Vzz's sign and axis say little."]}, "run_times": {"this_property": ["r²SCAN+rVV10 single point with electric field gradients (60 atoms, 48 k-points, spin-polarised): 1.7 min on 16 vCPUs (AMD EPYC).", "r²SCAN+rVV10 single point (60 atoms, 48 k-points, spin-polarised): 2.1 min on 16 vCPUs (AMD EPYC).", "Together these used 62 vCPU-minutes."]}}